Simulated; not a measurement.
{"formula": "Mn2CoGa", "space_group": "Imm2", "property": "surface energy and work function", "of": {"face": "(1 0 1)", "terminations": ["Mn, with Mn at 0.72 Å and Ga at 1.42 Å beneath it as cut", "Co, with Ga at 0.75 Å beneath it as cut"]}, "method": {"name": "r²SCAN on a slab", "program": "dft", "known_error": "In our r²SCAN tests on four faces of Fe and Ni, work functions were 0.25 to 1.0 eV too low, and Fe's mean surface energy matched measurement; other magnets' are untested."}, "notes": ["The slab was started in the crystal's magnetic order, and no other was tried at the face.", "The surface stress is rough: in our test on one face of a metal, it went from 0.8 to 1.9 N/m with the mesh and the thickness.", "The moments are sizes, for each element's outermost atoms, however deep those lie. Each is within a sphere whose radius is about 0.4 of its atom's shortest bond, so a change in that bond at the face changes the value by that alone.", "The cut breaks 27.9 Mn–Co (2.53 to 2.92 Å), 16.7 Mn–Ga (2.59 to 2.62 Å), 5.6 Co–Ga (2.51 Å) and 5.6 Mn–Mn (2.58 Å) bonds per nm², for the two new faces together.", "The slab's two sides differ, so its energy and stress are their means, and any pair of numbers is in the order of the terminations.", "The slab is bare and stoichiometric. A learned potential (PET-OMat) chose its cut and starting positions, from which r²SCAN relaxed it, with its middle held. A reconstruction may have been missed, and no other thickness was tried.", "The remaining notes are on the crystal's structure and ground state.", "r²SCAN puts the magnetic metals Cr, Fe and Co too low in energy beside many of their compounds, so one that has been made can seem unstable, most of all where that element is among its competing phases.", "r²SCAN can give a metal moments that are too large, or that the real one lacks, and can choose the wrong order.", "r²SCAN's large moments on Mn made several metals' volumes over 5% too large in our tests."], "caution": "The crystal's structure or ground state is in some doubt; see the notes after the results.", "values": {"mean_surface_energy_J_per_m2": 1.93, "work_function_eV": [3.72, 3.94], "mean_tensile_surface_stress_averaged_over_directions_N_per_m": 1.5, "outer_atoms_move_out_from_slab_middle_A": [{"Mn": -0.08}, {"Co": -0.21}], "moment_within_spheres_of_topmost_atoms_μB": [{"Mn": 3.94, "Co": 1.65}, {"Mn": 3.56, "Co": 1.91}], "their_moment_within_spheres_in_the_crystal_μB": [{"Mn": 3.5, "Co": 1.7}, {"Mn": 3.53, "Co": 1.7}]}, "structure": {"cell": {"a": 3.131, "b": 4.134, "c": 8.096}, "sites": [["Mn", "2a", 0, 0, 0], ["Mn", "2b", 0, 0.5, 0.2465], ["Co", "2a", 0, 0, 0.5008], ["Ga", "2b", 0, 0.5, 0.759]], "relaxed_in": "r²SCAN", "starting_structure": "a calculated one from the Materials Project", "slab": {"atoms": 32, "thickness_A": 11.7, "surface_cell": {"a": 4.13, "b": 8.68, "gamma": 90.0}}}, "ground_state": {"method": "r²SCAN", "program": "dft", "energy_above_hull_meV_per_atom": 40, "magnetic_order": "antiferromagnetic"}, "notes_on_the_results": {"notes": ["Another cut of this face gives 1.97 J/m², as the mean of its two sides.", "The remaining notes are on the crystal's structure and ground state.", "The crystal's relaxation began in space group F-43m with 4 atoms in the primitive cell, and didn't keep that symmetry.", "The crystal lies 40 meV per atom above another structure of this formula, one from our own calculations in space group Cmcm.", "Against the structure on which the magnetic orders were first compared, the lowest one's relaxation strains the crystal by up to 35.4% and shifts atoms by up to 0.05 Å."]}, "run_times": {"this_property": ["The learned potential PET-OMat, first guess at the structure, which DFT may not use (8 atoms): 8 s on 4 vCPUs (Intel Xeon).", "The learned potential PET-OMat, screening and relaxations of candidate slabs, 3 runs (at most 96 atoms): from 33 s (1 face) to 94 s (13 faces) on 16 vCPUs (AMD EPYC), summing to 3.0 min.", "r²SCAN relaxation in a fixed cell, 5 runs (spin-polarised, cell with vacuum): from 2.6 min (16 atoms, 108 k-points, 4 steps) to 3.2 h (64 atoms, 25 k-points, 5 steps) on 16 vCPUs (AMD EPYC), summing to 3.9 h.", "r²SCAN single point, 8 runs (spin-polarised): from 57 s (8 atoms, 1,944 k-points) to 10 min (32 atoms, 98 k-points, cell with vacuum) on 16 vCPUs, summing to 36 min.", "r²SCAN single point (64 atoms, 49 k-points, spin-polarised, cell with vacuum): 36 min on 32 vCPUs (AMD EPYC).", "Together these used 92 vCPU-hours.", "These runs were for 5 cuts of its faces together."]}}